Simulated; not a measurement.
{"formula": "Al8SbAs7", "space_group": "F-43m", "property": "a dopant's or impurity's charge states, levels and formation energy", "of": {"defect": "interstitial Zn"}, "series": ["Guests between the atoms in Al8SbAs7 (F-43m)", "Zn between the atoms in different crystals"], "results": {"r²SCAN": {"method": {"name": "r²SCAN supercell at one k-point, searched from several starting structures in PBEsol, corrected for its size, and set against HSE06's band edges, with the energies of the states that are stable or nearly so from a larger supercell of 128 atoms at four k-points", "program": "VASP 6.6.1 for the supercells and the alignment of the band edges, and our DFT code for the host's permittivities, gap in HSE06 and competing phases, with our own scripts for the search, the relaxations and the size correction", "known_error": "As it's run here, against 10 measured levels of interstitials (all in Si or Ge), this method was 0.08 eV off on average, or 7% of the gap (18% at worst), where guessing mid-gap is 27% off. Any that it didn't find in the gap (2) count as at its edge. That passed our mark. The tests of the method as it's run here weren't blind: the calculation, and our rules for which values count, were refined after results on those cases had been seen, though nothing was fitted to them. Formation energies were checked only for 8 interstitial 3d metals in Si, and were 0.43 eV (16%) from measured ones on average, and mostly too low.", "formation_energies": "They are VASP's, all lowered by 0.04 eV, which is our DFT code's difference from it on single points at a charge of +2, each with its own elements. That is because VASP's PAW files here are lighter."}, "values": {"host_band_gap_in_HSE06_eV": 1.65, "stable_charges": null, "transition_levels": [{"charges": "+2/+1", "above_valence_band_eV": null, "below_conduction_band_eV": null}, {"charges": "+1/0", "above_valence_band_eV": null, "below_conduction_band_eV": null}], "formation_energy_with_fermi_level_at_valence_band_top_eV": {"+2": 0.28, "+1": null, "0": 2.31}, "formation_energy_with_fermi_level_in_mid_gap_eV": null, "growth_for_these_energies": {"favours_the_defect": "most", "chemical_potentials_from_elements_at_0_K_eV": {"Zn": 0.0}, "in_equilibrium_with": ["elemental Zn"]}, "unpaired_electrons": {"+2": 0, "+1": 1, "0": 0}}, "bader_charges": {"method": "Bader's partition of r²SCAN's density in our DFT code, on VASP's structures and spins, in units of e. They are usually much smaller than formal charges.", "by_the_cell's_charge": {"+2": {"guest": 0.57, "nearest_neighbours": [{"element": "Al", "count": 5, "mean_charge": 2.06, "in_the_perfect_crystal": 2.07}, {"element": "Sb", "count": 1, "mean_charge": -1.78, "in_the_perfect_crystal": -1.97}, {"element": "As", "count": 3, "mean_charge": -1.95, "in_the_perfect_crystal": -2.09}]}, "0": {"guest": -0.22, "nearest_neighbours": [{"element": "Al", "count": 4, "mean_charge": 2.05, "in_the_perfect_crystal": 2.09}, {"element": "As", "count": 6, "mean_charge": -2.01, "in_the_perfect_crystal": -2.09}]}}}, "second_code": {"method": "Our DFT code repeated the stable states in r²SCAN as single points on VASP's structures and spins, with its own PAW files and its own energies of the elements. It then searched each for a lower electronic state, with the spin free and the atoms held. The structures, the band edges, any change in a larger supercell and any hydrogen-like estimate are taken from the first calculation, so those aren't checked. For a localised carrier only the closed shell at its structure was repeated, since its energy is taken from that.", "search_by_charge": {"+2": "It found no state more than 0.05 eV lower.", "0": "It found no state more than 0.05 eV lower."}}}, "HSE06": {"method": {"name": "HSE06 supercell at one k-point, with the atoms relaxed from where r²SCAN left them after a search in PBEsol, and corrected for its size, with r²SCAN's changes of energy in a larger supercell of 128 atoms at four k-points", "program": "Our DFT code, after the semilocal runs in VASP 6.6.1, with our own scripts for the search, the relaxations and the size correction", "known_error": "As it's run here, against 9 measured levels of interstitials (all in Si or Ge), this method was 0.13 eV off on average, or 12% of the gap (28% at worst), where guessing mid-gap is 26% off. Any that it didn't find in the gap (2) count as at its edge. That missed our pass mark, since it lacked over a fifth of the levels. It gave no value for 1 more. The tests of the method as it's run here weren't blind: the calculation, and our rules for which values count, were refined after results on those cases had been seen, though nothing was fitted to them."}, "values": {"host_band_gap_eV": 1.66, "stable_charges": [2, 1, 0], "further_charges_may_be_stable": true, "transition_levels": [{"charges": "+2/+1", "above_valence_band_eV": 0.95, "below_conduction_band_eV": 0.72}, {"charges": "+1/0", "above_valence_band_eV": 1.13, "below_conduction_band_eV": 0.53}], "capture_of_a_carrier": {"charge_before": 1, "captures": "hole", "zero_phonon_line_eV": 0.95, "relaxation_energy_eV": 0.55, "mean_phonon_energy_meV": null, "huang_rhys_factor": null, "classical_barrier_to_nonradiative_capture_eV": null, "emission_peak_if_radiative_eV": null, "emission_width_at_300_K_eV": null}}}, "DD-RSH-CAM": {"method": {"name": "DD-RSH-CAM supercell at one k-point, with the atoms relaxed from where r²SCAN left them after a search in PBEsol, and corrected for its size, with r²SCAN's changes of energy in a larger supercell of 128 atoms at four k-points", "program": "Our DFT code, after the semilocal runs in VASP 6.6.1, with our own scripts for the search, the relaxations and the size correction", "known_error": "As it's run here, against 9 measured levels of interstitials (all in Si or Ge), this method was 0.23 eV off on average, or 20% of the gap (54% at worst), and mostly too high, where guessing mid-gap is 26% off. Any that it didn't find in the gap (2) count as at its edge. That missed our pass mark, since it lacked over a fifth of the levels. It gave no value for 1 more. The tests of the method as it's run here weren't blind: the calculation, and our rules for which values count, were refined after results on those cases had been seen, though nothing was fitted to them."}, "values": {"host_band_gap_eV": 1.78, "stable_charges": [2, 1, 0], "further_charges_may_be_stable": true, "transition_levels": [{"charges": "+2/+1", "above_valence_band_eV": 1.03, "below_conduction_band_eV": 0.75}, {"charges": "+1/0", "above_valence_band_eV": 1.28, "below_conduction_band_eV": 0.51}], "capture_of_a_carrier": {"charge_before": 1, "captures": "hole", "zero_phonon_line_eV": 1.03, "relaxation_energy_eV": 0.48, "mean_phonon_energy_meV": null, "huang_rhys_factor": null, "classical_barrier_to_nonradiative_capture_eV": null, "emission_peak_if_radiative_eV": 0.55, "emission_width_at_300_K_eV": null}}}}, "formation_energy_from_the_elements_in_mid_gap": {"about": "The guest comes from its element at 0 K, and any atom that it replaces returns to its own, so no compound limits their chemical potentials. The Fermi level is in the middle of HSE06's gap, and each method has its own lowest charge there. The elements have r²SCAN's structures and magnetic orders in each method, but for weak moments and moves worth under 0.05 eV, and any change that r²SCAN found in a larger supercell is added in each. Unless it's noted otherwise, the r²SCAN and rev-vdW-DF2 values are VASP's, shifted by our DFT code's difference from it on single points in r²SCAN. The HSE06 value comes from the same code and supercells as its levels, with no dispersion forces. The rev-vdW-DF2 value comes from single points in VASP on r²SCAN's structures and spins, at each charge within 0.5 eV of the lowest in r²SCAN. HSE06's and rev-vdW-DF2's formation energies haven't been checked against measurements.", "r²SCAN": {"no_value": "It isn't settled in this method."}, "HSE06": {"program": "our DFT code", "charge": 2, "energy_eV": 1.95, "by_charge_with_fermi_level_at_valence_band_top_eV": {"+2": 0.28, "+1": 1.23, "0": 2.37}}, "rev-vdW-DF2": {"no_value": "It isn't settled in this method."}}, "explaining_quantities": {"about": "These are for the first supercell, and the charges that came out stable, except those whose energy is only an estimate. Each functional relaxes from the last one's structure, and stops once it's predicted to gain under 8 meV more (16 in r²SCAN, after its first step), so distances may be a few hundredths of an Å off its own minimum, or still the last one's. One k-point can split bonds that should be equal, by as much as 6% for a soft centre in a narrow gap, and so a splitting of that size doesn't show a real distortion. A guest's move off its site may be false too. Orbitals are Kohn–Sham ones at the supercell's one k-point, which misses the band edges, and count from that functional's own valence-band top with no correction for the cell's charge, so they aren't transition levels. The nearest atoms needn't all be bonded.", "host_band_edges_on_r²SCAN's_structure_with_the_mean_potentials_aligned": {"r²SCAN": {"valence_band_top_eV": 0.0, "conduction_band_bottom_eV": 1.37}, "HSE06": {"valence_band_top_eV": -0.25, "conduction_band_bottom_eV": 1.4}}, "host_static_permittivity_in_r²SCAN_principal_values": [10.5, 10.5, 10.5], "r²SCAN": {"moments_and_shares": "within VASP's atomic spheres", "by_charge": {"+2": {"is_settled": false, "nearest_atoms_Å": {"As": [2.5, 2.52, 2.52], "Sb": [2.59], "Al": [2.92, 2.99, 2.99, 3.0, 3.0, 3.05]}, "largest_move_of_a_host_atom_Å": 0.18, "the_cell's_moment_μB": 0, "highest_filled_orbital": {"eV": -0.24, "percent_on_the_guest": 1}, "lowest_empty_orbital": {"eV": 1.39, "percent_on_the_guest": 33}}, "+1": {"is_settled": false, "nearest_atoms_Å": {"As": [2.54, 2.55, 2.55], "Sb": [2.63], "Al": [2.91, 2.95, 2.96, 2.98, 2.98, 2.98]}, "largest_move_of_a_host_atom_Å": 0.15, "percent_of_the_trapped_carrier_on_the_guest": 34}, "0": {"is_settled": false, "nearest_atoms_Å": {"Al": [2.56, 2.57, 2.57, 2.57], "As": [2.9, 2.9, 2.91, 2.93, 2.94, 2.94]}, "largest_move_of_a_host_atom_Å": 0.09, "the_cell's_moment_μB": 0, "highest_filled_orbital": {"eV": 0.6, "percent_on_the_guest": 40}, "lowest_empty_orbital": {"eV": 1.96, "percent_on_the_guest": 15}}}}, "HSE06": {"moments_and_shares": "Hirshfeld's and Voronoi's, in our DFT code", "by_charge": {"+2": {"nearest_atoms_Å": {"As": [2.5, 2.52, 2.52], "Sb": [2.6], "Al": [2.93, 2.98, 2.98, 3.0, 3.0, 3.03]}, "largest_move_of_a_host_atom_Å": 0.19, "the_cell's_moment_μB": 0, "highest_filled_orbital": {"eV": -0.25, "percent_on_the_guest": 0}, "lowest_empty_orbital": {"eV": 1.75, "percent_on_the_guest": 18}}, "+1": {"nearest_atoms_Å": {"Al": [2.61, 2.64, 2.65, 2.66], "Sb": [2.82], "As": [2.84, 2.87, 2.88, 2.91, 3.0]}, "largest_move_of_a_host_atom_Å": 0.17, "the_cell's_moment_μB": 1, "moment_on_the_guest_μB": 0.25, "highest_filled_orbital": {"eV": 0.82, "percent_on_the_guest": 24}, "lowest_empty_orbital": {"eV": 1.38, "percent_on_the_guest": 23}}, "0": {"nearest_atoms_Å": {"Al": [2.58, 2.58, 2.59, 2.59], "As": [2.89, 2.89, 2.9, 2.93, 2.93, 2.93]}, "largest_move_of_a_host_atom_Å": 0.1, "the_cell's_moment_μB": 0, "highest_filled_orbital": {"eV": 0.76, "percent_on_the_guest": 23}, "lowest_empty_orbital": {"eV": 2.3, "percent_on_the_guest": 8}}}}, "DD-RSH-CAM": {"moments_and_shares": "Hirshfeld's and Voronoi's, in our DFT code", "by_charge": {"+2": {"nearest_atoms_Å": {"As": [2.51, 2.53, 2.53], "Sb": [2.61], "Al": [2.94, 2.99, 2.99, 3.0, 3.0, 3.03]}, "largest_move_of_a_host_atom_Å": 0.19, "the_cell's_moment_μB": 0, "highest_filled_orbital": {"eV": -0.26, "percent_on_the_guest": 0}, "lowest_empty_orbital": {"eV": 1.93, "percent_on_the_guest": 17}}, "+1": {"nearest_atoms_Å": {"Al": [2.62, 2.66, 2.66, 2.67], "Sb": [2.82], "As": [2.83, 2.86, 2.88, 2.91, 2.99]}, "largest_move_of_a_host_atom_Å": 0.18, "the_cell's_moment_μB": 1, "moment_on_the_guest_μB": 0.24, "highest_filled_orbital": {"eV": 0.89, "percent_on_the_guest": 23}, "lowest_empty_orbital": {"eV": 1.59, "percent_on_the_guest": 22}}, "0": {"nearest_atoms_Å": {"Al": [2.6, 2.6, 2.6, 2.6], "As": [2.88, 2.88, 2.89, 2.92, 2.92, 2.93]}, "the_cell's_moment_μB": 0, "highest_filled_orbital": {"eV": 0.84, "percent_on_the_guest": 23}, "lowest_empty_orbital": {"eV": 2.42, "percent_on_the_guest": 0}}}}}, "structure": {"host": {"relaxed_in": "r²SCAN", "relaxed_by": "our DFT code", "cell": {"a": 11.485}, "sites": [["Al", "16e", 0.13, 0.13, 0.13], ["Al", "16e", 0.6246, 0.6246, 0.6246], ["Sb", "4a", 0, 0, 0], ["As", "4b", 0.5, 0.5, 0.5], ["As", "24g", 0.5005, 0.25, 0.25]], "starting_structure": "an ordered model of a disordered alloy, made by putting other elements into a structure from the Materials Project or the Crystallography Open Database and relaxing it with the learned potential PET-OMat"}, "defect_in_r²SCAN": {"supercell_vectors_Å": [[0.0, 11.485, 0.0], [-11.485, 0.0, 0.0], [0.0, 0.0, 11.485]], "the_16_nearest_atoms_from_the_guest_by_charge_Å": {"+2, not settled": [["As", -1.37, -1.48, 1.48], ["As", 1.51, -1.44, -1.41], ["As", 1.51, 1.41, 1.44], ["Sb", -1.44, 1.52, -1.52], ["Al", -2.92, -0.05, 0.05], ["Al", 0.07, -2.99, 0.02], ["Al", 0.07, -0.01, 2.99], ["Al", 0.12, -0.04, -3.0], ["Al", 0.11, 3.0, 0.04], ["Al", 3.05, 0.0, 0.01], ["As", -4.24, -1.44, -1.45], ["As", -4.24, 1.45, 1.45], ["As", -1.39, -1.44, -4.3], ["As", -1.39, 4.31, 1.44], ["As", -1.38, -4.32, -1.44], ["As", -1.38, 1.44, 4.32]], "+1, not settled": [["As", -1.46, -1.47, 1.48], ["As", 1.47, -1.48, -1.47], ["As", 1.46, 1.47, 1.48], ["Sb", -1.51, 1.52, -1.52], ["Al", 2.91, 0.01, -0.01], ["Al", 0.0, -2.95, 0.0], ["Al", 0.0, 0.01, 2.96], ["Al", 0.05, -0.05, -2.98], ["Al", -2.98, -0.05, 0.04], ["Al", 0.05, 2.98, 0.05], ["As", 4.3, -1.43, 1.44], ["As", 4.31, 1.45, -1.44], ["As", 1.45, -4.31, 1.44], ["As", -4.31, 1.46, 1.44], ["As", -4.32, -1.43, -1.45], ["As", -1.45, 4.32, 1.44]], "0, not settled": [["Al", 1.48, 1.48, -1.48], ["Al", -1.47, 1.5, 1.47], ["Al", 1.5, -1.48, 1.47], ["Al", -1.47, -1.48, -1.5], ["As", 0.02, 0.01, 2.9], ["As", -2.9, 0.01, -0.02], ["As", 0.02, -2.91, -0.02], ["As", 0.01, 2.93, -0.01], ["As", 2.94, 0.0, -0.01], ["As", 0.01, 0.0, -2.94], ["Al", -1.37, -1.38, 4.37], ["Al", -4.37, -1.38, 1.37], ["Al", -1.37, -4.38, 1.37], ["Al", 1.4, 1.39, 4.38], ["Al", -4.38, 1.39, -1.4], ["Al", -1.38, 4.4, -1.4]]}}}, "notes": {"on all the methods": ["Charges from +2 to 0 were calculated, in a supercell of 64 atoms whose images lie 11.5 Å apart. There, at one mean-value k-point, away from Γ, VASP relaxed 102 defect structures with PBEsol, and then, with r²SCAN, the best at each charge that the defect held. A relaxation stops, often at its first step in the second functional, once it is predicted to gain under 4 meV more in the first or 8 meV in the second (16 after its first step), and that gain is counted. One that runs out of steps may have up to 50 meV left. The size correction (after Kumagai and Oba) uses a static permittivity of 10.5. Of the structures in PBEsol, 72 began from random places, at charges of +2, +1 and 0. An earlier best structure at each such charge was also relaxed further in PBEsol, towards a tolerance of 0.2 meV. Where PBEsol left other forms near the best there, the lowest few were relaxed in r²SCAN too. Last, four in PBEsol began from the best structure of a nearby charge. That stage found no clearly lower state that is counted.", "No run was made at a negative charge, since the search stops where PBEsol shows no level of the defect's own for more electrons, so such a state isn't ruled out.", "Only its likeliest places and some random ones were calculated, so a lower one may have been missed.", "A guest that takes a host atom's site, and leaves that atom between the others, can count as this defect too, but the search often misses such forms. The values aren't compared with those of the two as separate defects, which may cost less.", "Only the nearest neighbours are listed, so longer bonds may be left out.", "Every value leaves out spin–orbit coupling, which in r²SCAN narrows the host's gap by 0.13 eV (9%).", "The host was relaxed with its symmetry kept. On a coarser k-mesh that both codes took, VASP's gap with the supercell's PAW files differs from our DFT code's in HSE06 by +0.020 eV (+1.2%), and in DD-RSH-CAM by +0.085 eV (+4.8%). The conduction-band bottom is set by our DFT code's gap, so depths below it from VASP's cells would change by as much against VASP's own.", "DD-RSH-CAM's share of exact exchange comes from the electronic permittivity in r²SCAN, and wasn't made self-consistent. Fitted to the screening in the random-phase approximation on r²SCAN's bands, its inverse range is 1.18 Å⁻¹.", "The search can still miss a lower structure. In 91 settled defects of a random sample, twelve further random starting structures at each charge that they held lowered the least energy at some Fermi level by over 0.1 eV in 11, in r²SCAN's first supercell. The median of those falls was 0.4 eV (17% of the gap), and the largest 1.9 eV. Counting unstable charges too, 27 of 424 states fell by over 0.1 eV. This record's search had one more round than was tested there, and how often that still misses a structure wasn't measured.", "To scale any error here, 0.1 eV is 6% of this crystal's gap in HSE06. The tests and other runs of ours that the methods' notes cite mostly used earlier builds of the programs."], "on r²SCAN": ["Aligned by the mean electrostatic potential, HSE06's valence-band top lies 0.25 eV below r²SCAN's, and its conduction-band bottom 0.03 eV above r²SCAN's, whose gap is 1.37 eV with the supercell's settings. Unless it is said below, a deep level stays put while those edges move, so its depth changes by that edge's shift.", "With r²SCAN, VASP also relaxed the states that are stable or nearly so in a larger supercell, of 128 atoms whose images lie 16.2 Å apart, and corrected them likewise. That changed their energies by +0.01 eV at +2, +0.01 eV at +1, −0.08 eV at +1 with the electron trapped and +0.04 eV at 0. In that cell they and the perfect crystal were last relaxed with four k-points in place of one, which by itself changed their energies by up to 0.02 eV, except that a state with a trapped or a widely spread carrier kept one, and takes that change from a state without it. The results include those changes, while the structures and the relaxation that follows a capture are the first cell's. Any other charge takes the change of the nearest one that was repeated without a trapped carrier. Counting from the valence-band top, the first cell alone gave (+2/0) at 1.00 eV. Not all of that is settled.", "At a charge of +2, it has 3 As at 2.51 Å, 1 Sb at 2.59 Å and 5 Al at 2.92 to 3.00 Å. At a charge of 0, it has 4 Al at 2.57 Å and 6 As at 2.90 to 2.94 Å. At a charge of +1 the defect has the localised electron. 34% of its orbital is on one Zn, with 12% in all on two Al and 12% in all on two As, up to 5.1 Å away. The Zn's 3 bonds to As, of 2.51 Å, lengthen by 0.04 Å, and its bond to Sb, of 2.59 Å, lengthens by 0.03 Å.", "The following capture's numbers are only for information, and aren't settled, since the energy of one of its two charges isn't. At a charge of +1 the defect can capture a hole from the valence-band top, which frees 1.01 eV. The atoms then move, by 1.5 amu^½ Å in mass-weighted distance, and give 0.12 eV to phonons, so the emission peaks at 0.89 eV. Of that relaxation, 0.03 eV is the correction for the cell's size, mostly for the ions' polarisation beyond it. The motion and its forces are only those within the cell. By the forces that set off that motion, the phonons' mean energy is 36 meV, and so the Huang–Rhys factor is 3.3. That makes the band 0.15 eV wide at half its height in the cold, and 0.20 eV at 300 K. The two states' parabolas cross 1.7 eV up, which is the classical barrier to capture without light. Any error in HSE06's gap passes into these energies.", "At a charge of +1 the electron is loosely trapped. In our tests such ones came out up to 1.1 eV deeper than in HSE06, so that charge's energy and levels aren't settled. That charge may be the lowest in mid-gap, so the energy there isn't settled.", "These numbers aren't settled, and are only for information. The charges that came out stable are +2, +1 and 0. With the Fermi level at the valence-band top, the formation energy came out at 1.29 eV at a charge of +1. A localised carrier's energy is from an orbital of the distorted cell without it, and moves with its band edge from r²SCAN to HSE06. Counted from the valence-band top, the runs put the level (+2/+1) at 1.01 eV and the level (+1/0) at 1.02 eV. In mid-gap the formation energy came out at 1.94 eV.", "The chemical potentials rest on energies at 0 K in r²SCAN, by our DFT code, of the elements, the host and any competing phases, each relaxed within its symmetry and searched for lower magnetic states in small cells. Those phases were picked from lists of known and predicted crystals by earlier calculations and learned potentials' estimates, so one may have been missed. Unmeasured cells that seem to be only the host with a little of the guest weren't counted."], "on HSE06": ["Our DFT code then relaxed the perfect cell and four of the defect's structures in HSE06, on the same lattice. The perfect cell's atoms moved by up to 0.01 Å, which gained 0.00 eV, and the defect's structures were given the same moves beforehand. The valence-band top and the gap of 1.66 eV are HSE06's by our DFT code for the crystal's own cell, whose atoms were relaxed likewise, but on a k-mesh and with its symmetry kept. That widened the gap by 0.01 eV.", "At each structure's end our DFT code searched for a lower electronic state, with the net spin free. The atoms were held in that search, so it can miss a state that is lower only once they have moved. For the states that count it found none more than 0.03 eV lower.", "With r²SCAN, VASP also relaxed the states that are stable or nearly so in a larger supercell, of 128 atoms whose images lie 16.2 Å apart, and corrected them likewise. That changed their energies by +0.01 eV at +2, −0.08 eV at +1 and +0.04 eV at 0. In that cell they and the perfect crystal were last relaxed with four k-points in place of one, which by itself changed their energies by up to 0.02 eV, except that a state with a trapped or a widely spread carrier kept one, and takes that change from a state without it. HSE06 wasn't run in that cell, and its energies at those charges are given the same changes. Any other charge takes the change of the nearest one that was repeated without a trapped carrier. Where its own electron is spread and not trapped, that state takes the change of the one without it.", "As the Fermi level rises through the gap, the defect's charge goes from +2 to +1, then 0. (+2/+1) lies 0.95 eV above the valence-band top and 0.72 eV below the conduction-band bottom. (+1/0) lies 1.13 eV above the valence-band top and 0.53 eV below the conduction-band bottom. No negative state was found to be stable in the gap.", "Counting from the valence-band top, the study from r²SCAN's energies, in HSE06's gap of 1.65 eV on r²SCAN's structure, has (+2/+1) at 1.01 eV; (+1/0) at 1.02 eV. That study's energy at a charge of +1 isn't plain r²SCAN's, whose self-interaction tends to spread a carrier. The trapped electron's energy is taken from its orbital, as calculated in the same structure without that carrier. Not all of that study's levels are settled.", "At a charge of +2, it has 3 As at 2.52 Å, 1 Sb at 2.60 Å and 6 Al at 2.93 to 3.03 Å. At a charge of +1, with one unpaired electron, it has 4 Al at 2.61 to 2.66 Å, 1 Sb at 2.82 Å and 5 As at 2.84 to 3.00 Å. At a charge of 0, it has 4 Al at 2.58 Å and 6 As at 2.89 to 2.93 Å.", "The defect's own relaxation in HSE06 gained 0.02 eV at +2, 0.01 eV at +1 and 0.02 eV at 0. With self-interaction taken out, the study in r²SCAN traps an electron 0.64 eV from the conduction-band bottom, at a charge of +1. Methods can differ by half an eV or more on such a carrier, even on one structure.", "At a charge of +1 the defect can capture a hole from the valence-band top, which frees 0.95 eV. The atoms then rearrange, by 19.4 amu^½ Å in mass-weighted distance, and give 0.55 eV to phonons, so the emission peaks at 0.40 eV. Of that relaxation, 0.05 eV is the correction for the cell's size, mostly for the ions' polarisation beyond it. The motion and its forces are only those within the cell. An atom moves by 1.5 Å or more, even to the nearest copy of the final structure. Any error in HSE06's gap passes into these energies. So this capture's relaxation probably includes a step from one well to another, which one pair of parabolas doesn't describe, and no phonon energy, Huang–Rhys factor, barrier or width is given. By these energies so much of what the capture frees goes to phonons that it would hardly give light, so its peak is only for information. This hybrid's light, as it's calculated here, wasn't checked against measurement. This capture's relaxation rests on one k-point in the first supercell, and has no usable check on more. ", "The charge +1 is stable by only 0.09 eV, which is within this method's error, so it may not be stable at all."], "on DD-RSH-CAM": ["Our DFT code then relaxed the perfect cell and four of the defect's structures in DD-RSH-CAM, on the same lattice. The perfect cell's atoms moved by up to 0.01 Å, which gained 0.00 eV, and the defect's structures were given the same moves beforehand. The valence-band top and the gap of 1.78 eV are DD-RSH-CAM's by our DFT code for the crystal's own cell, whose atoms were relaxed likewise, but on a k-mesh and with its symmetry kept. That hardly changed the gap. DD-RSH-CAM's share of exact exchange falls from 100% at short range to 12% at long range, which is the inverse of the crystal's electronic permittivity, and is half way between at 0.4 Å.", "At each structure's end our DFT code searched for a lower electronic state, with the net spin free. The atoms were held in that search, so it can miss a state that is lower only once they have moved. For the states that count it found none more than 0.03 eV lower.", "With r²SCAN, VASP also relaxed the states that are stable or nearly so in a larger supercell, of 128 atoms whose images lie 16.2 Å apart, and corrected them likewise. That changed their energies by +0.01 eV at +2, −0.08 eV at +1 and +0.04 eV at 0. In that cell they and the perfect crystal were last relaxed with four k-points in place of one, which by itself changed their energies by up to 0.02 eV, except that a state with a trapped or a widely spread carrier kept one, and takes that change from a state without it. DD-RSH-CAM wasn't run in that cell, and its energies at those charges are given the same changes. Any other charge takes the change of the nearest one that was repeated without a trapped carrier. Where its own electron is spread and not trapped, that state takes the change of the one without it.", "As the Fermi level rises through the gap, the defect's charge goes from +2 to +1, then 0. (+2/+1) lies 1.03 eV above the valence-band top and 0.75 eV below the conduction-band bottom. (+1/0) lies 1.28 eV above the valence-band top and 0.51 eV below the conduction-band bottom. No negative state was found to be stable in the gap.", "Counting from the valence-band top, the study from r²SCAN's energies, in HSE06's gap of 1.7 eV, has (+2/+1) at 1.01 eV; (+1/0) at 1.02 eV. That puts (+2/+1) 0.64 eV and (+1/0) 0.63 eV below HSE06's conduction-band bottom. That study's energy at a charge of +1 isn't plain r²SCAN's, whose self-interaction tends to spread a carrier. The trapped electron's energy is taken from its orbital, as calculated in the same structure without that carrier. Not all of that study's levels are settled.", "At a charge of +2, it has 3 As at 2.52 Å, 1 Sb at 2.61 Å and 6 Al at 2.94 to 3.03 Å. At a charge of +1, with one unpaired electron, it has 4 Al at 2.62 to 2.67 Å, 1 Sb at 2.82 Å and 5 As at 2.83 to 2.99 Å. At a charge of 0, it has 4 Al at 2.60 Å and 6 As at 2.88 to 2.93 Å.", "The defect's own relaxation in DD-RSH-CAM gained 0.02 eV at +2, 0.01 eV at +1 and 0.03 eV at 0. With self-interaction taken out, the study in r²SCAN traps an electron 0.64 eV from the conduction-band bottom, at a charge of +1. Methods can differ by half an eV or more on such a carrier, even on one structure.", "At a charge of +1 the defect can capture a hole from the valence-band top, which frees 1.03 eV. The atoms then rearrange, by 19.4 amu^½ Å in mass-weighted distance, and give 0.48 eV to phonons, so the emission peaks at 0.55 eV. Of that relaxation, 0.05 eV is the correction for the cell's size, mostly for the ions' polarisation beyond it. The motion and its forces are only those within the cell. An atom moves by 1.5 Å or more, even to the nearest copy of the final structure. Any error in DD-RSH-CAM's gap passes into these energies. So this capture's relaxation probably includes a step from one well to another, which one pair of parabolas doesn't describe, and no phonon energy, Huang–Rhys factor, barrier or width is given. This hybrid's light, as it's calculated here, wasn't checked against measurement. This capture's relaxation rests on one k-point in the first supercell, and has no usable check on more. "]}, "run_times": ["HSE06 single point, with a search for lower states, in our DFT code, 2 runs (64 to 65 atoms): 88 to 121 s each on 8 vCPUs (AMD EPYC, Intel Xeon).", "HSE06 relaxation, with a search for lower states, in our DFT code, 5 runs (64 to 65 atoms): 130 to 771 s each on 8 vCPUs (AMD EPYC, Intel Xeon).", "HSE06 band edges of the host in our DFT code (16 atoms): 17 s on 16 vCPUs (AMD EPYC).", "HSE06 relaxation of the host's own cell in our DFT code (16 atoms): 30 s on 8 vCPUs (AMD EPYC).", "HSE06 band edges of the host in our DFT code (16 atoms): 30 s on 8 vCPUs (AMD EPYC).", "DD-RSH-CAM single point, with a search for lower states, in our DFT code, 2 runs (64 to 65 atoms): 96 to 166 s each on 8 vCPUs (AMD EPYC).", "DD-RSH-CAM relaxation, with a search for lower states, in our DFT code, 5 runs (64 to 65 atoms): 114 to 2,068 s each on 8 vCPUs (AMD EPYC, Intel Xeon).", "DD-RSH-CAM band edges of the host in our DFT code (16 atoms): 21 s on 16 vCPUs (AMD EPYC).", "DD-RSH-CAM relaxation of the host's own cell in our DFT code (16 atoms): 45 s on 8 vCPUs (AMD EPYC).", "HSE06 single point of a reference in our DFT code (2 atoms): 15 s on 8 vCPUs (AMD EPYC).", "r²SCAN single point, with a search for lower states, in our DFT code, 4 runs (64 to 65 atoms): 59 to 66 s each on 8 vCPUs (Intel Xeon).", "r²SCAN single point of a reference in our DFT code (2 atoms): 4 s on 8 vCPUs (AMD EPYC)."]}